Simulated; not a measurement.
{"formula": "TiPtGe", "space_group": "F-43m", "property": "point defect", "of": {"defect": "Al on Ge's site"}, "method": {"name": "HSE06 supercell at one k-point, with the atoms held where r²SCAN left them after a search in PBEsol, and corrected for its size", "program": "VASP 6.6.1, with our DFT code for the band gap and the permittivities, and pydefect 0.10.1 for the correction", "known_error": "Only two deep acceptors' levels were checked, which were 0.06 and 0.13 eV deeper than measured."}, "notes": ["Charges from +1 to −1 were calculated, in a supercell of 48 atoms whose images lie 10.3 Å apart. There, at one mean-value k-point, away from Γ, VASP relaxed seven defect structures with PBEsol, and then, with r²SCAN, the best at each charge that the defect held. A relaxation stops, often at its first step in the second functional, once it is predicted to gain under 4 meV more in the first or 8 meV in the second, and that gain is counted. One that runs out of steps may have up to 50 meV left. The size correction (after Kumagai and Oba) uses a static permittivity of 22.", "Each charge's spin was chosen in PBEsol, at a k-point that splits degenerate levels, so a higher one may be the true one. Only the nearest neighbours are listed, so longer bonds may be left out.", "The remaining notes are on the crystal's structure and ground state.", "In an intermetallic compound, boride, carbide or silicide of a transition metal, the gap in r²SCAN can be too wide as well as too narrow.", "With spin–orbit coupling a gap in r²SCAN is usually too narrow, so it needn't be nearer the real one than the gap without."], "caution": "Some of these results are doubtful; see the notes after them.", "values": {"host_band_gap_eV": 1.63, "stable_charges": [0, -1], "further_charges_may_be_stable": true, "transition_levels": [{"charges": "0/-1", "above_valence_band_eV": null, "below_conduction_band_eV": null}]}, "structure": {"cell": {"a": 5.948}, "sites": [["Ti", "4a", 0, 0, 0], ["Pt", "4c", 0.25, 0.25, 0.25], ["Ge", "4b", 0.5, 0.5, 0.5]], "relaxed_in": "r²SCAN", "starting_structure": "a calculated one from the Materials Project"}, "ground_state": {"method": "r²SCAN", "program": "our DFT code", "energy_above_hull_meV_per_atom": 0, "magnetic_order": "none"}, "notes_on_the_results": {"notes": ["VASP then ran HSE06 on three of the defect's structures and on the perfect cell, with the atoms held. Those are the states that were stable in r²SCAN or might become so, and the hybrid hasn't tested any other charge. The valence-band top is the perfect cell's highest level, moved by r²SCAN's step from its k-point to the true top, and the gap of 1.6 eV is HSE06's by our DFT code. These values leave out spin–orbit coupling, which narrows the ground state's gap by 0.13 eV.", "A carrier is widely spread in the hybrid. In so small a cell its exchange with itself and the size correction then make its level too deep, so that isn't settled. In our tests such acceptors came out 0.15 to 0.35 eV deeper than measured.", "A charge of +1 isn't counted, since its last carriers are probably the band's own, which only so small a cell holds near the defect.", "As the Fermi level rises through the gap, the defect's charge seems to go from +1 to 0, then −1. (+1/0) isn't settled, and came out 0.03 eV above the valence-band top and 1.59 eV below the conduction-band bottom. (0/−1) isn't settled, and came out 0.13 eV above the valence-band top and 1.49 eV below the conduction-band bottom.", "Counting from the valence-band top, the study from r²SCAN's energies, in the same gap, has (0/−1) shallow, about 0.044 eV from the valence-band top by a hydrogen-like model.", "At a charge of −1, it has 4 Pt at 2.57 Å and 6 Ti at 2.96 Å, where Ge had 4 Pt at 2.58 Å and 6 Ti at 2.97 Å. At a charge of 0, with one unpaired electron and 47% of the atoms' spin on three Ti, it has 4 Pt at 2.57 Å and 6 Ti at 2.97 to 3.00 Å, where Ge had 4 Pt at 2.58 Å and 6 Ti at 2.97 Å. At a charge of +1, with two unpaired electrons, it has 4 Pt at 2.56 Å and 6 Ti at 2.98 to 3.00 Å, where Ge had 4 Pt at 2.58 Å and 6 Ti at 2.97 Å.", "At a charge of +1 and 0 a carrier has a wide orbital, which in so small a cell gains up to 0.16 eV too much by exchange with itself, so it may be bound that much less."]}, "run_times": {"this_property": ["Our DFT code, r²SCAN single point (3 atoms, 6×6×6 k-mesh): 4 s on 4 vCPUs (AMD EPYC).", "Our DFT code, HSE06 single point with band energies (3 atoms, 7×7×7 k-mesh, bands at 3 k-points): 24 s on 16 vCPUs (AMD EPYC).", "Our DFT code, r²SCAN single point with band energies (3 atoms, 7×7×7 k-mesh, bands at 4 k-points): 6 s on 4 vCPUs (AMD EPYC).", "Our DFT code, r²SCAN DFPT Γ-point phonons, permittivity and Born charges with their ground state (3 atoms, 7×7×7 k-mesh, further k-points of its own for the field's response): 13 s on 4 vCPUs (AMD EPYC).", "pydefect, finite-size charge corrections, 9 runs: 2 to 3 s each on 4 vCPUs (Intel Xeon), summing to 19 s.", "Its runs, timed or not, include those on the perfect crystal, and the semilocal search for the defect's structures."]}}